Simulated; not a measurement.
{"formula": "ZrTiBi", "space_group": "I4/mmm", "property": "electric field gradients and quadrupole couplings", "method": {"name": "r²SCAN", "program": "dft", "known_error": "In our tests on 74 crystals, none a known magnet or with a U, 83 quadrupole couplings lay typically 10% from the measured ones, but small ones can be far off, and in four salts with nearly degenerate d orbitals Fe's Mössbauer splittings were mostly 1.6 to 3 times too large."}, "notes": ["The gradients are for atoms at rest. Vzz is the tensor's principal value of largest size. A coupling is the size of eQVzz/h, for the isotope's tabulated quadrupole moment Q (Stone, IAEA, INDC(NDS)-0833, 2021, and for Bi arXiv:2503.19488). The gradients are calculated with harder PAW data than usual, which can change the gradients at elements other than Bi by about a tenth.", "Spin–orbit coupling is left out, which can move the gradients at and beside Bi. In our tests it moved some heavy elements' by next to nothing, and Bi's in Bi₂Se₃ by over half.", "The gradients are those of the magnetic state, whose order, uneven filling of the orbitals or slight distortion can give a site a gradient or an asymmetry that the structure's symmetry forbids. Where it makes a site's atoms differ, the largest is given. An NQR line leaves out the hyperfine field of that order, which would split it."], "caution": "Some of these results are doubtful; see the notes after them.", "structure": {"cell": {"a": 4.101, "c": 15.692}, "sites": [["Zr", "4e", 0, 0, 0.1757], ["Ti", "4c", 0, 0.5, 0], ["Bi", "4e", 0, 0, 0.367]], "relaxed_in": "r²SCAN", "starting_structure": "a calculated one from the Open Quantum Materials Database"}, "values": {"sites": {"Zr": {"Vzz_1e21_V_per_m2": -7.02, "asymmetry": 0.18, "isotope": "91Zr", "quadrupole_coupling_size_MHz": 29.9, "highest_NQR_line_MHz": 8.91}, "Ti": {"Vzz_1e21_V_per_m2": -3.73, "asymmetry": 0.13, "isotope": "49Ti", "quadrupole_coupling_size_MHz": 22.3, "highest_NQR_line_MHz": 4.76}, "Bi": {"Vzz_1e21_V_per_m2": -3.54, "asymmetry": 0.68, "Vzz_axis": "at right angles to c", "isotope": "209Bi", "quadrupole_coupling_size_MHz": 36.1, "highest_NQR_line_MHz": 5.78}}}, "ground_state": {"method": "r²SCAN", "program": "dft", "energy_above_hull_meV_per_atom": 9, "magnetic_order": "antiferromagnetic"}, "notes_on_the_results": {"notes": ["By Löwdin's projections, Bi's p orbital along the axis of Vzz holds 1.26 electrons, and the two across it 1.27 each on average. These counts move charge from anions to cations, so they compare only between sites with like neighbours, and to about 0.03 electron. In our tests an imbalance of under 0.2 electron followed the gradient poorly.", "At Zr and Ti, a coarser mesh of k-points may change the gradient by up to a quarter, or by 0.04 × 10²¹ V/m² where it is small.", "The remaining notes are on the crystal's structure and ground state.", "Only some starts reach its moments, and DFT often gives such a metal moments that the real one lacks, so this one's may not be real.", "In its magnetic order, a distortion strains the crystal by up to 0.4%, which is averaged out in the structure that is given."]}, "run_times": {"this_property": ["r²SCAN single point with electric field gradients, 2 runs (12 atoms, spin-polarised, 800 eV cutoff): 69 s (420 k-points) and 2.1 min (672 k-points) on 16 vCPUs (AMD EPYC).", "r²SCAN single point, 2 runs (12 atoms, 420 k-points, spin-polarised): 67 to 92 s each on 16 vCPUs (AMD EPYC).", "Together these used 95 vCPU-minutes."]}}